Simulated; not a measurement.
{"formula": "Y2Ag2Ge3", "space_group": "Cmcm", "property": "electric field gradients and quadrupole couplings", "method": {"name": "r²SCAN", "program": "dft", "known_error": "In our tests on 74 crystals, 83 quadrupole couplings of various elements lay typically 10% from the measured ones, and within 25% four times in five, though small ones can be far off."}, "notes": ["The gradients are for atoms at rest. Vzz is the tensor's principal value of largest size. A coupling is the size of eQVzz/h, for the isotope's tabulated quadrupole moment Q (Stone, IAEA, INDC(NDS)-0833, 2021). A site's number counts its element's sites in the structure's order."], "caution": "Some of these results are doubtful; see the notes after them.", "structure": {"cell": {"a": 4.341, "b": 18.527, "c": 7.072}, "sites": [["Y", "4c", 0, 0.0519, 0.25], ["Y", "4c", 0, 0.8478, 0.25], ["Ag", "8f", 0, 0.3089, 0.5522], ["Ge", "4c", 0, 0.2214, 0.25], ["Ge", "8f", 0, 0.4397, 0.0696]], "relaxed_in": "r²SCAN", "starting_structure": "a guess, made by putting other elements into a known structure and scaling its cell"}, "values": {"sites": {"Y1": {"Vzz_1e21_V_per_m2": 1.99, "asymmetry": 0.03}, "Y2": {"Vzz_1e21_V_per_m2": 2.6, "asymmetry": 0.15}, "Ag": {"Vzz_1e21_V_per_m2": -2.52, "asymmetry": 0.61}, "Ge1": {"Vzz_1e21_V_per_m2": 6.66, "asymmetry": 0.88, "Vzz_axis": "along c", "isotope": "73Ge", "quadrupole_coupling_size_MHz": 31.6, "highest_NQR_line_MHz": 4.92}, "Ge2": {"Vzz_1e21_V_per_m2": -8.45, "asymmetry": 0.55, "Vzz_axis": "along a", "isotope": "73Ge", "quadrupole_coupling_size_MHz": 40.0, "highest_NQR_line_MHz": 6.5}}}, "ground_state": {"method": "r²SCAN", "program": "dft", "energy_above_hull_meV_per_atom": 42, "magnetic_order": "none"}, "notes_on_the_results": {"notes": ["By Löwdin's projections, Ge1's p orbital along the axis of Vzz holds 1.11 electrons, and the two across it 1.20 each on average; Ge2's p orbital along the axis of Vzz holds 1.18 electrons, and the two across it 0.96 each on average. These counts move charge from anions to cations, so they compare only between sites with like neighbours, and to about 0.03 electron. In our tests such counts followed large changes of a gradient, but not always those of about 10%.", "At Y1, Y2 and Ag, a coarser mesh of k-points may change the gradient by up to a quarter, or by 0.04 × 10²¹ V/m² where it is small.", "Where the asymmetry is near 1, Vzz's sign and axis say little."]}, "run_times": {"this_property": ["r²SCAN single point with electric field gradients, 2 runs (14 atoms): 23 s (360 k-points) and 50 s (756 k-points) on 16 vCPUs (Intel Xeon).", "r²SCAN single point (14 atoms, 360 k-points): 17 s on 16 vCPUs (AMD EPYC).", "Together these used 24 vCPU-minutes."]}}